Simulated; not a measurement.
{"formula": "Ba4SeS3", "space_group": "Cmmm", "property": "point defect", "of": {"defect": "S vacancy", "site": ["S", "4e", 0.25, 0.25, 0]}, "method": {"name": "DD-RSH-CAM supercell at one k-point, with the atoms held where r²SCAN+rVV10 left them after a search in PBEsol, and corrected for its size", "program": "VASP 6.6.1, with our DFT code for the band gap and the permittivities, and pydefect 0.10.1 for the correction", "known_error": "Seven anion vacancies' levels were 0.2 eV from measured ones on average."}, "notes": ["The remaining notes are on the crystal's structure and ground state.", "The gap in r²SCAN+rVV10 is typically 20 to 30% too narrow, by our tests."], "caution": "Some of these results are doubtful; see the notes after them.", "values": {"host_band_gap_eV": 3.71, "stable_charges": [2, 1, 0], "further_charges_may_be_stable": true, "transition_levels": [{"charges": "+2/+1", "above_valence_band_eV": 2.36, "below_conduction_band_eV": 1.36}, {"charges": "+1/0", "above_valence_band_eV": 3.49, "below_conduction_band_eV": 0.22}]}, "structure": {"cell": {"a": 9.118, "b": 12.894, "c": 4.558}, "sites": [["Ba", "4g", 0.2446, 0, 0], ["Ba", "4j", 0, 0.2473, 0.5], ["Se", "2c", 0.5, 0, 0.5], ["S", "2d", 0, 0, 0.5], ["S", "4e", 0.25, 0.25, 0]], "relaxed_in": "r²SCAN+rVV10", "starting_structure": "a calculated one from the Alexandria database"}, "ground_state": {"method": "r²SCAN+rVV10", "program": "our DFT code", "energy_above_hull_meV_per_atom": 5, "magnetic_order": "none"}, "notes_on_the_results": {"notes": ["Charges from +2 to 0 were calculated, in a supercell of 48 atoms whose images lie 12.1 Å apart. There, at one mean-value k-point, away from Γ, VASP relaxed six defect structures with PBEsol, and then, with r²SCAN+rVV10, the best at each charge that the defect held. A relaxation stops, often at its first step in the second functional, once it is predicted to gain under 4 meV more in the first or 8 meV in the second, and that gain is counted. One that runs out of steps may have up to 50 meV left. The size correction (after Kumagai and Oba) uses a static permittivity of 12.7. Of two sites it is on the one that is lowest at a charge of +2, by 0.37 eV in PBEsol. Its other charges were started only there, and on another site its levels may differ.", "VASP then ran DD-RSH-CAM on three of the defect's structures and on the perfect cell, with the atoms held. Those are the states that were stable in r²SCAN or might become so, and the hybrid hasn't tested any other charge. The valence-band top is the perfect cell's highest level, moved by r²SCAN's step from its k-point to the true top, and the gap of 3.7 eV is DD-RSH-CAM's by our DFT code. DD-RSH-CAM's share of exact exchange falls from 100% at short range to 22% at long range, which is the inverse of the crystal's electronic permittivity, and is half way between at 0.4 Å.", "As the Fermi level rises through the gap, the defect's charge goes from +2 to +1, then 0. (+2/+1) lies 2.36 eV above the valence-band top and 1.36 eV below the conduction-band bottom. (+1/0) lies 3.49 eV above the valence-band top and 0.22 eV below the conduction-band bottom. No negative state was found to be stable in the gap.", "Counting from the valence-band top, the study from r²SCAN+rVV10's energies, in HSE06's gap of 3.0 eV, has (+2/+1) at 1.70 eV; (+1/0) at 2.97 eV. That puts (+2/+1) 1.29 eV and (+1/0) 0.02 eV below HSE06's conduction-band bottom.", "At a charge of +2, its 6 nearest Ba (at first 3.22 Å away) move about 0.2 Å outwards. At a charge of +1, with one unpaired electron and 79% of the atoms' spin on six Ba, its 6 nearest Ba (at first 3.22 Å away) move about 0.1 Å outwards. At a charge of 0, its 6 nearest Ba (at first 3.22 Å away) move about 0.05 Å outwards.", "No run was made at a negative charge, since the search stops where PBEsol shows no level of the defect's own for more electrons, so such a state isn't ruled out."]}, "run_times": {"this_property": ["Our DFT code, r²SCAN DFPT permittivity and Born charges with their ground state (8 atoms, 54 k-points, further k-points of its own for the field's response): 15 s on 16 vCPUs (AMD EPYC).", "Our DFT code, RPA@r²SCAN dielectric matrix at one q-point with its ground state (8 atoms, 2 k-points, 1,118 empty bands, 150 eV screening cutoff): 30 s on 16 vCPUs (Intel Xeon).", "Our DFT code, DD-RSH-CAM single point (8 atoms, 45 k-points): 60 s on 16 vCPUs (Intel Xeon).", "Our DFT code, DD-RSH-CAM's screened stand-in single point with band energies (8 atoms, 45 k-points, bands at 3 k-points): 95 s on 16 vCPUs (Intel Xeon).", "Our DFT code, r²SCAN single point, 2 runs (8 atoms): 7 s (32 k-points) and 11 s (128 k-points) on 4 vCPUs (AMD EPYC).", "Our DFT code, r²SCAN single point with band energies, 2 runs (8 atoms, 32 k-points): 9 s (bands at 15 k-points) and 15 s (bands at 63 k-points) on 4 vCPUs (AMD EPYC).", "Our DFT code, HSE06 single point with band energies (8 atoms, 45 k-points, bands at 3 k-points): 53 s on 16 vCPUs (Intel Xeon).", "Our DFT code, r²SCAN single point with band energies (8 atoms, 105 k-points, bands at 4 k-points): 14 s on 4 vCPUs (Intel Xeon).", "Our DFT code, r²SCAN DFPT Γ-point phonons, permittivity and Born charges with their ground state (8 atoms, 54 k-points, further k-points of its own for the field's response): 37 s on 16 vCPUs (Intel Xeon).", "pydefect, finite-size charge corrections, 8 runs: 2 to 3 s each on 4 vCPUs, summing to 21 s.", "Its runs, timed or not, include those on the perfect crystal, and the semilocal search for the defect's structures."]}}